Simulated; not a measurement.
{"material": "amorphous Si₀.₅Ti₀.₅O₁.₂₂N₀.₅₂ on 4H-SiC", "family": "amorphous insulators on GaN and silicon carbide", "design": {"channel": "4H-SiC", "host": "Si", "guest": "Ti", "share": 0.5, "nitrogen": 0.3}, "what": "one cell of amorphous Si₀.₅Ti₀.₅O₁.₂₂N₀.₅₂", "formula": "Ti21N22O51Si21", "method": "Quenched from the melt with the learned potential PET-MAD, which also gave the vibrations, and relaxed with its cell in r²SCAN (our DFT code). The gap with vibrations is from one snapshot, so its difference from the gap at rest is noisy. A gap is at Γ. It passes over one filled level for every 20 anions, and up to as many empty ones that are spread over fewer than ten atoms. The optical permittivity is from r²SCAN in VASP.", "check_against_measurements": {"summary": "Barriers for holes were compared with 18 photoemission values from three groups, mostly of simple oxides on GaN. A change of insulator within one group's values was 0.63 eV off, against 1.03 eV for predicting no change, but among the metal oxides alone it was hardly better than predicting no change. Barriers for electrons failed the same check (1.6 eV off, no better than no change), and oxynitrides, the interface's own dipole and the other properties are unchecked.", "properties": {"barrier for holes": {"bar": "missed, with an error in a change of 0.63 eV, where 0.5 was allowed and predicting no change gives 1.03", "least_change_taken_as_resolved": "0.65 eV"}}, "failed": {"barrier for electrons": "an error in a change of 1.63 eV, against a bar of 0.50 and 1.60 for predicting no change"}}, "known_limit": "Against 12 measured cases on GaN and SiC, ten of this method's conduction edges were within about 0.8 eV, as often high as low. MgO's was about 3 eV too low, and that of an oxide of Al and Ti 1.5 eV too high. So a change in the barrier for electrons between insulators was no better than predicting none.", "caveats": ["By our own rule, a cell is partly crystallised if its cations' strongest Bragg peak is over half a perfect crystal's. Glassy ones have 0.15 to 0.4 of it, and some lie between.", "The hybrid's gaps of these glasses can miss those of real films by about 2 eV either way. Silica's is 9.9 eV against a measured 8.9 (Afanas'ev and Stesmans, 2000), and MgO's barriers on GaN are 2.3 eV for holes and 0.1 for electrons, against a measured 1.2 and 2.8 (Supardan and colleagues, 2019)."], "quench_ps": 13.8, "partly_crystallised": false, "density_g_cm3": 2.694, "optical_permittivity_zz": 3.715, "gap_ev": {"r2scan": 2.766, "hse06": 3.774, "dielectric_dependent_pbe0": 4.698, "dielectric_dependent_pbe0_with_vibrations": 4.689}, "cations": {"Si": {"anions_around": 4.0, "median_bond_angstrom": 1.643}, "Ti": {"anions_around": 4.81, "median_bond_angstrom": 1.895}}, "largest_force_left_ev_angstrom": 0.041, "structure_from_learned_potential": {"lattice_angstrom": [[11.867, 0.0, 0.0], [0.0, 11.867, 0.0], [0.0, 0.0, 11.867]], "sites_fractional": [["N", 0.5695, 0.6665, 0.7399], ["O", 0.9803, 0.2154, 0.0291], ["O", 0.7263, 0.8317, 0.2988], ["N", 0.2655, 0.8912, 0.9239], ["Si", 0.2148, 0.0106, 0.1827], ["Si", 0.0157, 0.1465, 0.9155], ["Si", 0.4423, 0.738, 0.5145], ["Ti", 0.3948, 0.818, 0.249], ["N", 0.5592, 0.6593, 0.0476], ["O", 0.0374, 0.0849, 0.627], ["O", 0.1635, 0.913, 0.7019], ["Ti", 0.3867, 0.9936, 0.9889], ["O", 0.6372, 0.9769, 0.4784], ["O", 0.2378, 0.1384, 0.7047], ["Si", 0.3265, 0.2846, 0.367], ["Ti", 0.7854, 0.2066, 0.9103], ["Si", 0.1899, 0.2635, 0.7556], ["O", 0.0304, 0.6314, 0.3531], ["O", 0.1414, 0.9148, 0.1181], ["Si", 0.9403, 0.2727, 0.1477], ["O", 0.649, 0.524, 0.2102], ["Si", 0.4411, 0.584, 0.0045], ["O", 0.3502, 0.1482, 0.3705], ["Si", 0.5047, 0.353, 0.9436], ["O", 0.1804, 0.5289, 0.5093], ["N", 0.0304, 0.7329, 0.9392], ["Si", 0.3125, 0.448, 0.1787], ["O", 0.5492, 0.9904, 0.0584], ["O", 0.8379, 0.3525, 0.8874], ["O", 0.6316, 0.9364, 0.7021], ["N", 0.3118, 0.0873, 0.1007], ["O", 0.8571, 0.9582, 0.1559], ["O", 0.6673, 0.1455, 0.8375], ["Si", 0.5418, 0.6053, 0.1818], ["O", 0.3987, 0.5116, 0.6862], ["N", 0.5884, 0.7463, 0.5148], ["N", 0.129, 0.7779, 0.4996], ["O", 0.9531, 0.5424, 0.8255], ["O", 0.8947, 0.1689, 0.2251], ["Ti", 0.9884, 0.7541, 0.4312], ["Ti", 0.5797, 0.8214, 0.0248], ["Ti", 0.5644, 0.5132, 0.7577], ["O", 0.2112, 0.0114, 0.5128], ["Ti", 0.7264, 0.4546, 0.0918], ["N", 0.2628, 0.3735, 0.8091], ["O", 0.029, 0.555, 0.1152], ["O", 0.7699, 0.1352, 0.0449], ["N", 0.3298, 0.7722, 0.6], ["Ti", 0.6641, 0.6502, 0.6121], ["O", 0.5044, 0.1615, 0.192], ["Ti", 0.4513, 0.486, 0.5435], ["Si", 0.3536, 0.7831, 0.9581], ["Ti", 0.3053, 0.5134, 0.8162], ["O", 0.8706, 0.7413, 0.5344], ["N", 0.3484, 0.3159, 0.228], ["O", 0.0587, 0.0189, 0.9348], ["O", 0.5484, 0.1233, 0.6302], ["O", 0.7663, 0.7346, 0.7174], ["Ti", 0.6293, 0.8121, 0.7963], ["Si", 0.6469, 0.0309, 0.6036], ["O", 0.7198, 0.5042, 0.7939], ["Ti", 0.205, 0.378, 0.5233], ["O", 0.6264, 0.3652, 0.0089], ["Ti", 0.1818, 0.6124, 0.3782], ["O", 0.4787, 0.8302, 0.897], ["O", 0.0003, 0.7245, 0.7085], ["N", 0.3904, 0.8323, 0.093], ["O", 0.5183, 0.3037, 0.8148], ["Ti", 0.1152, 0.882, 0.9703], ["O", 0.2178, 0.4307, 0.0758], ["N", 0.4619, 0.4836, 0.9042], ["N", 0.6006, 0.5014, 0.595], ["Ti", 0.8979, 0.0629, 0.6886], ["Si", 0.8315, 0.4883, 0.8711], ["O", 0.894, 0.9122, 0.6934], ["O", 0.1064, 0.2238, 0.8545], ["Si", 0.0407, 0.6507, 0.8206], ["O", 0.274, 0.9473, 0.2928], ["N", 0.899, 0.131, 0.8318], ["O", 0.1353, 0.0995, 0.25], ["O", 0.2674, 0.7378, 0.322], ["Si", 0.3898, 0.2099, 0.136], ["Si", 0.112, 0.4602, 0.1628], ["Ti", 0.1865, 0.7639, 0.652], ["Si", 0.8475, 0.8483, 0.2365], ["Si", 0.8827, 0.7812, 0.6652], ["Si", 0.1655, 0.0368, 0.6446], ["N", 0.4241, 0.849, 0.4234], ["N", 0.2079, 0.5023, 0.2673], ["N", 0.4227, 0.5287, 0.1409], ["Ti", 0.5298, 0.1533, 0.7803], ["Si", 0.5654, 0.0411, 0.1863], ["O", 0.5133, 0.7072, 0.2688], ["N", 0.3288, 0.6473, 0.9431], ["Ti", 0.6, 0.859, 0.3919], ["N", 0.1795, 0.272, 0.4078], ["N", 0.6953, 0.828, 0.9306], ["O", 0.1695, 0.6276, 0.7702], ["O", 0.5189, 0.937, 0.2629], ["N", 0.3674, 0.3646, 0.478], ["Si", 0.8052, 0.0835, 0.1654], ["O", 0.9461, 0.8597, 0.3312], ["O", 0.421, 0.2759, 0.0192], ["O", 0.4114, 0.6112, 0.4657], ["O", 0.6895, 0.068, 0.2348], ["Ti", 0.9331, 0.6526, 0.0476], ["O", 0.0421, 0.3477, 0.197], ["O", 0.8743, 0.7416, 0.155], ["Ti", 0.2661, 0.86, 0.4418], ["Ti", 0.2005, 0.1186, 0.3891], ["O", 0.7707, 0.0923, 0.6097], ["O", 0.832, 0.3568, 0.1383], ["O", 0.4311, 0.0746, 0.8676], ["O", 0.1318, 0.3182, 0.6429], ["N", 0.8135, 0.5527, 0.0002]]}, "structure_after_r2scan": {"lattice_angstrom": [[11.732, -0.342, 0.175], [-0.342, 11.849, -0.19], [0.175, -0.19, 12.07]], "sites_fractional": [["N", 0.5721, 0.6722, 0.7392], ["O", 0.9771, 0.2254, 0.0146], ["O", 0.7236, 0.8302, 0.3026], ["N", 0.2608, 0.8808, 0.9291], ["Si", 0.212, 0.0017, 0.1927], ["Si", 0.019, 0.1384, 0.9142], ["Si", 0.4402, 0.7435, 0.5153], ["Ti", 0.3928, 0.8174, 0.247], ["N", 0.5609, 0.6677, 0.045], ["O", 0.0535, 0.0955, 0.6202], ["O", 0.1669, 0.9245, 0.7042], ["Ti", 0.3814, 0.9914, 0.9939], ["O", 0.6423, 0.9868, 0.4772], ["O", 0.2577, 0.1482, 0.6947], ["Si", 0.322, 0.2881, 0.3654], ["Ti", 0.7934, 0.1952, 0.91], ["Si", 0.2, 0.2632, 0.7556], ["O", 0.0222, 0.6241, 0.3575], ["O", 0.1361, 0.9041, 0.1262], ["Si", 0.9344, 0.2738, 0.1375], ["O", 0.6505, 0.5357, 0.2027], ["Si", 0.4435, 0.5837, 0.0021], ["O", 0.3422, 0.1523, 0.3686], ["Si", 0.4987, 0.3537, 0.9407], ["O", 0.1717, 0.5252, 0.5058], ["N", 0.0269, 0.7306, 0.9426], ["Si", 0.3121, 0.4445, 0.1761], ["O", 0.5426, 0.9959, 0.0597], ["O", 0.8314, 0.3462, 0.881], ["O", 0.6359, 0.9432, 0.6987], ["N", 0.3082, 0.0828, 0.109], ["O", 0.8598, 0.9504, 0.1644], ["O", 0.6666, 0.1421, 0.8429], ["Si", 0.5438, 0.6119, 0.1749], ["O", 0.4009, 0.506, 0.6826], ["N", 0.5877, 0.7579, 0.5149], ["N", 0.1213, 0.7786, 0.5067], ["O", 0.9542, 0.5378, 0.8214], ["O", 0.8994, 0.1662, 0.2126], ["Ti", 0.9829, 0.7466, 0.437], ["Ti", 0.578, 0.8304, 0.0215], ["Ti", 0.5712, 0.5212, 0.7534], ["O", 0.22, 0.0099, 0.5121], ["Ti", 0.7227, 0.4503, 0.0926], ["N", 0.2646, 0.3773, 0.8181], ["O", 0.0368, 0.5556, 0.1108], ["O", 0.7797, 0.1114, 0.0363], ["N", 0.328, 0.7782, 0.6025], ["Ti", 0.6697, 0.6667, 0.6034], ["O", 0.5043, 0.1682, 0.1916], ["Ti", 0.4555, 0.4917, 0.5415], ["Si", 0.3479, 0.7775, 0.9631], ["Ti", 0.3101, 0.5174, 0.816], ["O", 0.8622, 0.7191, 0.5444], ["N", 0.3448, 0.317, 0.2285], ["O", 0.0527, 0.0159, 0.9516], ["O", 0.5554, 0.1252, 0.6345], ["O", 0.765, 0.7496, 0.7254], ["Ti", 0.6282, 0.8231, 0.7957], ["Si", 0.6542, 0.0375, 0.6031], ["O", 0.7209, 0.5051, 0.7962], ["Ti", 0.2028, 0.3796, 0.5267], ["O", 0.6192, 0.37, 0.0067], ["Ti", 0.1736, 0.6055, 0.3777], ["O", 0.476, 0.8283, 0.8995], ["O", 0.9971, 0.7305, 0.7185], ["N", 0.3845, 0.8308, 0.0949], ["O", 0.512, 0.2936, 0.8177], ["Ti", 0.1095, 0.8799, 0.9794], ["O", 0.2194, 0.423, 0.0751], ["N", 0.4664, 0.4846, 0.8988], ["N", 0.6094, 0.5162, 0.589], ["Ti", 0.9089, 0.0665, 0.6782], ["Si", 0.8298, 0.4822, 0.8696], ["O", 0.9081, 0.9148, 0.662], ["O", 0.1214, 0.2032, 0.8503], ["Si", 0.039, 0.6522, 0.8204], ["O", 0.2731, 0.9399, 0.2953], ["N", 0.9061, 0.1199, 0.8268], ["O", 0.1291, 0.0842, 0.2636], ["O", 0.262, 0.7335, 0.3275], ["Si", 0.3885, 0.2106, 0.1381], ["Si", 0.1131, 0.4614, 0.1579], ["Ti", 0.1844, 0.7726, 0.6559], ["Si", 0.8496, 0.8426, 0.2438], ["Si", 0.8854, 0.7816, 0.6666], ["Si", 0.1772, 0.0429, 0.6416], ["N", 0.4231, 0.8482, 0.423], ["N", 0.2072, 0.5027, 0.2623], ["N", 0.4257, 0.5263, 0.1341], ["Ti", 0.53, 0.146, 0.7837], ["Si", 0.5606, 0.0472, 0.1864], ["O", 0.5087, 0.7112, 0.2639], ["N", 0.3284, 0.6395, 0.947], ["Ti", 0.5979, 0.8665, 0.3921], ["N", 0.1747, 0.2714, 0.4123], ["N", 0.694, 0.8488, 0.9272], ["O", 0.1694, 0.6378, 0.7686], ["O", 0.5149, 0.9419, 0.2629], ["N", 0.3662, 0.3711, 0.474], ["Si", 0.8086, 0.0734, 0.159], ["O", 0.9437, 0.8523, 0.3412], ["O", 0.4151, 0.2751, 0.0211], ["O", 0.4089, 0.6133, 0.4715], ["O", 0.6889, 0.0707, 0.228], ["Ti", 0.9363, 0.6472, 0.0532], ["O", 0.0345, 0.3513, 0.1929], ["O", 0.8763, 0.7348, 0.1623], ["Ti", 0.2645, 0.858, 0.4408], ["Ti", 0.1916, 0.117, 0.3977], ["O", 0.7816, 0.1016, 0.6091], ["O", 0.822, 0.347, 0.1313], ["O", 0.4268, 0.0664, 0.8723], ["O", 0.1394, 0.3193, 0.6513], ["N", 0.8156, 0.5458, 0.0004]]}, "run_times": ["r²SCAN and HSE06 on the channel's crystal in our DFT code (8 atoms): 8 s on 16 vCPUs (Intel Xeon).", "melt, quench and vibrations of the glass with PET-MAD, 6 runs (115 atoms): 1,496 to 3,101 s each on 4 vCPUs (AMD EPYC).", "r²SCAN relaxation of the glass in our DFT code, 6 runs (115 atoms): 349 to 1,073 s each on 16 vCPUs (Intel Xeon).", "levels of the glass in our DFT code, once with HSE06 and twice with dielectric-dependent PBE0, 6 runs (115 atoms): 582 to 804 s each on 16 vCPUs (Intel Xeon).", "melt and quench of the insulator on the channel with PET-MAD, 10 runs (288 atoms): 1,147 to 1,792 s each on 16 vCPUs (AMD EPYC).", "r²SCAN relaxation of the stack in our DFT code, 10 runs (384 atoms): 195 to 836 s each on 16 vCPUs (Intel Xeon)."]}